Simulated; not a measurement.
{"formula": "LaScAu4Zn2", "space_group": "R-3m", "property": "orbital make-up of the electronic states", "method": {"name": "r²SCAN, with Löwdin's projections of the states", "program": "our DFT code", "known_error": "In our tests on 61 crystals, our DFT code and VASP agreed within 0.05 eV on a centre and 1 point on a share nine times in ten, but another choice of orbitals often changes a share by 10 to 60% of itself, and typically moves a centre by 0.1 eV, or by 0.3 for an early metal's d and 0.7 for a metal's p."}, "notes": ["Our DFT code projects the states on free atoms' orbitals, made orthogonal by Löwdin's method, and our own script averages over energy, so counts and shares are approximate.", "A shell's centre is the mean energy of the middle 80% of its filled states, over all its element's atoms, and its marks are the means around their 10% and 90% points. Its count includes its share of the bonds, so a formally empty shell has one too.", "In our tests against measurement (in arXiv:1505.05245 and arXiv:2007.11150), r²SCAN put the d states of Zn and Cd 1.6 to 3.2 eV too high.", "Energies are from the Fermi level, and states are counted down to −12 eV, or −17 for La 5d, Sc 3d and Zn 3d. A shell may have gaps between its marks, so its centre is a mean and needn't be a level. Weight in a distant band can pull a mark far out, and the centre too.", "Densities of states are of both spins, and are converged to about 5%, except beside narrow peaks and in dips. Those at the Fermi level are averaged over about 0.1 eV, so beside a steep edge they take in its tail.", "The d shells of La and Sc are wide enough to take in part of the neighbours' states, so their weight in the filled states and at the Fermi level can be too high.", "The f shell of La is empty in the free atom, so its count is mixed in from other states, and its weight in the filled states and at the Fermi level depends much on the projection.", "These states are calculated without spin–orbit coupling, which would split Au 5d."], "caution": "Some of these results are doubtful; see the notes after them.", "structure": {"cell": {"a": 4.541, "c": 26.764}, "sites": [["La", "3a", 0, 0, 0], ["Sc", "3b", 0, 0, 0.5], ["Au", "6c", 0, 0, 0.124], ["Au", "6c", 0, 0, 0.3966], ["Zn", "6c", 0, 0, 0.2359]], "relaxed_in": "r²SCAN", "starting_structure": "a calculated one from the Alexandria database"}, "values": {"filled_shells": {"La 5d": {"electrons_per_atom": 2.4, "centre_eV": -2.49, "lower_mark_eV": -6.1, "upper_mark_eV": -0.3}, "La 4f": {"electrons_per_atom": 0.2, "centre_eV": -2.36, "lower_mark_eV": -5.5, "upper_mark_eV": -0.2}, "Sc 3d": {"electrons_per_atom": 2.0, "centre_eV": -2.83, "lower_mark_eV": -6.5, "upper_mark_eV": -0.3}, "Au 5d": {"electrons_per_atom": 9.6, "centre_eV": -5.0, "lower_mark_eV": -6.3, "upper_mark_eV": -3.9}, "Zn 3d": {"electrons_per_atom": 10.0, "centre_eV": -7.57, "lower_mark_eV": -7.8, "upper_mark_eV": -6.7}}, "states_at_the_fermi_level_per_eV_per_atom": 0.59, "mean_states_per_eV_per_atom_in_ranges_from_the_fermi_level": {"−1.5 to 0 eV": 0.38, "−0.3 to 0 eV": 0.47, "0 to 0.3 eV": 0.61, "0 to 1.5 eV": 0.48}, "shares_at_the_fermi_level_percent": {"La 5d": 25, "Sc 3d": 23, "Au 5d": 6, "La 4f": 3, "the rest": 43}, "states_at_the_fermi_level_per_eV_per_atom_of_its_element": {"La 5d": 1.17, "La 4f": 0.12, "Sc 3d": 1.09, "Au 5d": 0.07, "Zn 3d": 0.007}}, "ground_state": {"method": "r²SCAN", "program": "our DFT code", "energy_above_hull_meV_per_atom": 66, "magnetic_order": "none"}, "notes_on_the_results": {"notes": ["Within 1.5 eV of the Fermi level the density of states, per eV and atom and averaged over about 0.1 eV, is highest (0.64) at +0.10 eV. It stays above half of that from −0.88 to +0.68 eV. Within 1.5 eV of the Fermi level it is lowest (0.26) at −1.30 eV.", "The rest of the states lies in shells that aren't named, such as most elements' outer s, or in no orbital, as between the atoms. At the Fermi level it is so large that the named shells are a poor description. Most metals' empty p shells aren't projected on, so their neighbours' counts and shares take in part of that weight."]}, "run_times": {"this_property": ["Our DFT code, r²SCAN single point with density of states (8 atoms, 9×9×9 k-mesh, 17×17×17 k-mesh for the density of states): 33 s on 16 vCPUs (AMD EPYC)."]}}